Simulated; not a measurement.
{"formula": "NiScAlO4", "space_group": "Imma", "property": "magnetic ground state among collinear orders", "method": {"name": "r²SCAN+U (U = 2.4 eV on Ni)", "program": "dft", "known_error": "On oxides and halides with a U in our tests, it told rightly whether a magnet has a net moment or is an antiferromagnet in 158 of 184, missed measured ordered moments by 0.3 μB on average, and gave an order to 10 of 11 that really have none. Its competing phases and elements may have used any of our builds. Put on one zero, their energies agreed within 0.13 meV per atom in nine of ten, but about one magnetic run in fifty ended in another state."}, "notes": ["The moments are spins alone, and a site's is that within a sphere whose radius is about 0.4 of its atom's shortest bond.", "A label such as O1 counts that element's sites, in the structure's order.", "In our tests on oxides of divalent Mn or Ni, the gap in r²SCAN with a U was mostly too narrow, by up to 1.8 eV."], "caution": "Some of these results are doubtful; see the notes after them.", "values": {"magnetic_order": "antiferromagnetic", "kind_of_order_is_decided_in_this_method": true, "net_moment_μB_per_formula_unit": 0.0, "site_moments_μB": {"Ni": [1.69, -1.69], "O1": [0.08, -0.08], "O2": [0.04, -0.04]}, "list_of_orders": [{"order": "the ground state's order (spins opposed in none of the Ni–Ni pairs at 2.92 Å, all at 5.12 Å and none at 6.02 Å)", "energy_meV_per_magnetic_atom": -4.8}, {"order": "spins opposed in none of the Ni–Ni pairs at 2.92 Å, half at 5.12 Å and all at 6.02 Å", "energy_meV_per_magnetic_atom": -3.8}, {"order": "spins opposed in half of the Ni–Ni pairs at 2.92 Å, half at 5.12 Å and all at 6.02 Å", "energy_meV_per_magnetic_atom": -2.3}, {"order": "spins opposed in half of the Ni–Ni pairs at 2.92 Å, half at 5.12 Å and none at 6.02 Å", "energy_meV_per_magnetic_atom": -1.1}, {"order": "spins opposed in all of the Ni–Ni pairs at 2.92 Å, none at 5.12 Å and none at 6.02 Å", "energy_meV_per_magnetic_atom": 0.0}, {"order": "parallel spins", "energy_meV_per_magnetic_atom": 0}]}, "structure": {"cell": {"a": 5.846, "b": 6.02, "c": 8.288}, "sites": [["Ni", "4c", 0.25, 0.25, 0.25], ["Sc", "4a", 0, 0, 0], ["Al", "4e", 0, 0.25, 0.626], ["O", "8h", 0, 0.0015, 0.7474], ["O", "8i", 0.2487, 0.25, 0.999]], "relaxed_in": "r²SCAN+U (U = 2.4 eV on Ni)", "starting_structure": "a calculated one from the Alexandria database"}, "ground_state": {"method": "r²SCAN+U", "program": "dft", "energy_above_hull_meV_per_atom": 55}, "notes_on_the_results": {"notes": ["By their coarse meshes of k-points, the list's energies can be several meV off.", "Spins are parallel out to 2.92 Å, and opposed in all of the Ni–Ni pairs at 5.12 Å and in none at 5.85 Å. The spins form alternating (001) layers, 4.1 Å apart.", "This is the lowest state found from ten collinear starts. The list's distances and energies, per Ni, are from rougher runs with fewer k-points, on the structure relaxed from parallel spins. With the full k-points, and relaxed only where that promised a gain, this state lies 4.8 meV per Ni below parallel spins. Relaxing this order promised next to no gain, so its structure is the one to which the parallel start relaxed. The list leaves out further states, from +1.4 up."]}}